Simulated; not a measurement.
{"formula": "CdTiO3", "space_group": "Pnma", "property": "spin–orbit splittings at the band edges", "method": {"name": "r²SCAN with spin–orbit coupling", "program": "dft", "known_error": "In our tests on 11 semiconductors with no atom heavier than tellurium, r²SCAN's split-off energies were typically 5% under the measured ones (in Carrier and Wei, arXiv:cond-mat/0403409), while its gaps are usually too narrow, and its spin splittings have had only one test against measurement (Sakano et al., arXiv:1205.3005)."}, "notes": ["The bands, and so the gap, were made self-consistent with spin–orbit coupling, with no atom moved.", "The crystal has an inversion, which with time reversal keeps every level twofold, so no band's spins are split.", "The remaining notes are on the crystal's structure and ground state.", "A real form can lie above another if it is made at high pressure or temperature. DFT can also misrank two forms, as r²SCAN puts rutile above anatase, and hcp Co above bcc.", "The gap in r²SCAN is typically 20 to 30% too narrow, by our tests."], "caution": "The crystal's structure or ground state is in some doubt; see the notes after the results.", "structure": {"cell": {"a": 5.426, "b": 7.623, "c": 5.307}, "sites": [["Cd", "4c", 0.0405, 0.25, 0.4908], ["Ti", "4a", 0, 0, 0], ["O", "4c", 0.4713, 0.25, 0.5912], ["O", "8d", 0.2035, 0.5477, 0.7009]], "relaxed_in": "r²SCAN", "starting_structure": "a calculated one from the Materials Project"}, "values": {"r²SCAN_gap_without_the_coupling_eV": 2.61, "r²SCAN_gap_with_the_coupling_eV": 2.6, "valence_top_at": "Γ", "conduction_bottom_at": "Γ", "valence_spin_splitting_meV": 0, "valence_spin_splitting_coefficient_α_eV_Å": 0, "conduction_spin_splitting_meV": 0, "conduction_spin_splitting_coefficient_α_eV_Å": 0}, "measured": ["Measured: band gap 2.8 eV (powder, diffuse reflectance)."], "ground_state": {"method": "r²SCAN", "program": "dft", "energy_above_hull_meV_per_atom": 27, "magnetic_order": "none"}, "notes_on_the_results": {"notes": ["Without the coupling, neither edge is a threefold level that lies clear of the other bands, so no split-off energy is given.", "The remaining notes are on the crystal's structure and ground state.", "The crystal lies 27 meV per atom above another structure of this formula, one from the Materials Project in space group R-3."]}, "run_times": {"this_property": ["r²SCAN+SOC single point with band energies (20 atoms, 36 k-points, with a search for the band edges over many further k-points): 13 s on 16 vCPUs (AMD EPYC)."]}}